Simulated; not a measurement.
{"formula": "Cs2RbLaBr6", "space_group": "P2_1/c", "property": "Bader charges", "method": {"name": "r²SCAN+rVV10, with Bader's analysis of the density", "program": "our DFT code", "known_error": "In our tests on over 100 crystals, our DFT code's and VASP's mean charges of an element differed by 0.01 e in the median, and by about 0.3 e at most, in perchlorates, where our DFT code's match a calculation with all the electrons."}, "notes": ["A Bader charge is not an oxidation state: in a salt it's usually smaller, and in an alloy it also counts how the atoms share the space.", "Our own script averages the atoms' charges, and gives any maximum of the density on a bond between two like atoms of a non-metal or metalloid to those atoms.", "The remaining notes are on the crystal's structure and ground state.", "The gap of a halide in r²SCAN+rVV10 is typically 25 to 35% too narrow, by our tests."], "values": {"mean_charges_e": {"Cs": 0.86, "Rb": 0.84, "La": 2.02, "Br": -0.76}, "mean_basin_volumes_Å3": {"Cs": 41.0, "Rb": 28.4, "La": 21.5, "Br": 46.0}}, "structure": {"cell": {"a": 7.977, "b": 8.901, "c": 14.187, "beta": 122.86}, "sites": [["Cs", "4e", 0.2159, 0.0843, 0.7514], ["Rb", "2a", 0, 0, 0], ["La", "2d", 0.5, 0, 0.5], ["Br", "4e", 0.148, 0.1708, 0.4544], ["Br", "4e", 0.2816, 0.7137, 0.4456], ["Br", "4e", 0.3686, 0.0321, 0.2643]], "relaxed_in": "r²SCAN+rVV10", "starting_structure": "a calculated one from the Alexandria database"}, "ground_state": {"method": "r²SCAN+rVV10", "program": "our DFT code", "energy_above_hull_meV_per_atom": 38, "magnetic_order": "none"}, "notes_on_the_results": {"notes": ["The basins leave out 4% of the cell, where the density is under 0.001 electrons per bohr³."]}, "run_times": {"this_property": ["Our DFT code, r²SCAN+rVV10 single point with Bader charges (20 atoms, 60 k-points): 30 s on 16 vCPUs (Intel Xeon)."]}}